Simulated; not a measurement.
{"formula": "Sr3Ti2O7", "space_group": "I4/mmm", "property": "relaxed structure and ground state", "method": {"name": "BLYP", "program": "dft", "in_general": "The crystal is relaxed with density functional theory in a plane-wave PAW code, using BLYP, a GGA functional, with spin. DFT starts from a learned potential's guess (PET-MAD or PET-OMat) where that lies near the starting structure, and from the starting structure too where the guess goes far. A few collinear magnetic orders are tried wherever a moment survives, and the relaxation keeps the starting symmetry unless such an order lowers it. All this is at 0 K, for perfectly ordered crystals, without zero-point energy, spin–orbit coupling, a Hubbard U or long-range dispersion forces."}, "values": {"volume_Å3_per_atom": 13.57, "density_g_per_cm3": 4.8, "formation_energy_eV_per_atom": -3.219, "band_gap_eV": 1.88, "least_direct_gap_eV": 2.18, "magnetic_order": "none"}, "structure": {"cell": {"a": 3.97, "c": 20.666}, "sites": [["Sr", "2a", 0, 0, 0], ["Sr", "4e", 0, 0, 0.1845], ["Ti", "4e", 0, 0, 0.4023], ["O", "2b", 0, 0, 0.5], ["O", "4e", 0, 0, 0.3064], ["O", "8g", 0, 0.5, 0.0965]], "relaxed_in": "BLYP", "starting_structure": "a measured one from the Crystallography Open Database", "before_relaxation": {"space_group": "I4/mmm", "cell": {"a": 3.899, "c": 20.4}, "sites": [["Sr", "2a", 0, 0, 0], ["Sr", "4e", 0, 0, 0.185], ["Ti", "4e", 0, 0, 0.405], ["O", "2b", 0, 0, 0.5], ["O", "4e", 0, 0, 0.31], ["O", "8g", 0, 0.5, 0.095]]}}, "measured": ["Measured at an unlisted temperature: a = 3.899 Å and c = 20.400 Å (Roczniki Chemii 33, 239, 1959; COD 1530317). The relaxed volume is 5.0% larger. In the measured cell, the relaxed fractional coordinates put every atom within 0.08 Å of its measured place."], "notes_on_the_results": {"notes": ["Relaxed Sr₃Ti₂O₇: space group I4/mmm, 12 atoms in the primitive cell, 13.57 Å³ per atom, 4.80 g/cm³", "Neighbours: Sr1 has 12 O at 2.81 Å [SrO₁₂ cuboctahedron]. Sr2 has 9 O (1 at 2.52, 4 at 2.69 and 4 at 2.81 Å). Ti has 6 O (1 at 1.98, 4 at 1.99 and 1 at 2.02 Å) [TiO₆ octahedron]. O1 has 2 Ti at 2.02 Å (180° apart) and 4 Sr at 2.81 Å. O2 has 1 Ti at 1.98 Å and 5 Sr (1 at 2.52 and 4 at 2.81 Å). O3 has 2 Ti at 1.99 Å (178° apart) and 4 Sr (2 at 2.69 and 2 at 2.81 Å). The shortest Sr–Ti distance is 3.33 Å, Sr–Sr 3.81 Å and Ti–Ti 3.97 Å.", "Formation energy: −3.219 eV per atom, from fcc Sr (space group Fm-3m), hcp Ti (space group P6_3/mmc) and O₂ molecules.", "Magnetism: no moments survive from a start with parallel spins.", "Band gap (BLYP): 1.88 eV, indirect, from the zone-boundary point k = (0.5, 0.5, 0) to Γ. The least direct gap is 2.18 eV, at Γ. Here k is in the reciprocal axes of the conventional cell."]}, "run_times": {"this_calculation": ["BLYP single point, 2 runs (12 atoms): 5 s (64 k-points, spin-polarised) and 6 s (256 k-points) on 4 vCPUs.", "BLYP relaxation (12 atoms, 64 k-points, 7 steps): 7 s on 4 vCPUs (Intel Xeon).", "BLYP single point with band energies, 2 runs (12 atoms, 64 k-points): 5 s (bands at 20 k-points) and 7 s (bands at 56 k-points) on 4 vCPUs (AMD EPYC).", "Together these used 2.0 vCPU-minutes."]}}